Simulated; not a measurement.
{"formula": "Tb2GeB2O8", "space_group": "Pbcn", "property": "phonon spectrum", "method": {"name": "harmonic phonons by finite displacements in r²SCAN", "program": "Our DFT code for the forces and phonopy 4.13 for the interpolation, with our own scripts for the force constants and sums", "known_error": "In our tests of r²SCAN on insulators without moments, the highest optical frequency at Γ, without any longitudinal shift, was typically 1.3% from the measured one (91 crystals) and the entropy at 298 K 1.2% (62), with nine in ten within about 6 and 4%, but one soft polar mode was 30% too low."}, "notes": ["The force constants are from frozen waves at 8 distinct wavevectors, on a superlattice that is at least 8 Å across.", "The LO–TO splitting is from Born charges and ε∞ found by perturbation theory in our DFT code with r²SCAN.", "On a superlattice under 10 Å across the displacements may be off by 5% or more, since it has few of the long waves on which they rest.", "The sums over the modes are given whether or not the crystal survives to each temperature, and leave out anharmonicity and thermal expansion.", "The sums also lack the part of the 4f electrons that are held in the core.", "An instability between the calculated wavevectors could be missed, as could a weak one to a uniform strain.", "The Debye temperature is that of a Debye spectrum with the same mean frequency, and can lie far from the usual one, which rests on the sound waves.", "The dispersion's lines are in the reciprocal axes of the conventional cell, and run from Γ up to the wave that doubles the primitive cell. A point with * is interpolated, which is least sure for the lowest branches, and can make a real mode imaginary. At ζ = 0 the longitudinal modes have their shift for that direction. On a superlattice under 10 Å across, a low mode with * can be off by half or more, as one was in our test of HfVGe. Only the lowest and the highest modes are listed, and … stands for the rest.", "Wavevectors q are in the reciprocal axes of the conventional cell.", "Our tests of these vibrations against measurement had no crystal with a partly filled 4f shell in the core.", "The remaining notes are on the crystal's structure and ground state.", "Tb is calculated as trivalent, with its 4f electrons held in the core, so their moment and levels are left out. Its PAW file is pslibrary's, regenerated with an added f projector that was set by agreement with VASP.", "Tb's filled 4f level can really lie above the anions' bands, and narrow the gap greatly.", "The gap in r²SCAN is usually too narrow, unless a real 4f level lies inside it."], "structure": {"cell": {"a": 13.43, "b": 4.39, "c": 9.239}, "sites": [["Tb", "8d", 0.1401, 0.0413, 0.0256], ["Ge", "4c", 0, 0.5734, 0.25], ["B", "8d", 0.2002, 0.4698, 0.2971], ["O", "8d", 0.0043, 0.2034, 0.9033], ["O", "8d", 0.107, 0.3386, 0.2324], ["O", "8d", 0.1921, 0.4622, 0.4522], ["O", "8d", 0.2143, 0.2141, 0.7418]], "relaxed_in": "r²SCAN", "starting_structure": "a measured one from the Crystallography Open Database"}, "values": {"has_imaginary_modes": false, "highest_frequency_cm-1": 1154, "optical_frequencies_at_gamma_cm-1": [68, 74, 76, 77, 84, 97, 97, 100, 102, 104, 109, 112, 113, 121, 123, 123, 124, 140, 144, 150, 157, 159, 167, 168, 170, 172, 182, 184, 185, 187, 189, 190, 195, 200, 210, 212, 225, 227, 231, 240, 241, 247, 248, 250, 251, 257, 276, 283, 284, 287, 302, 307, 314, 315, 317, 322, 323, 326, 327, 329, 337, 339, 354, 358, 361, 397, 409, 416, 419, 423, 423, 425, 432, 433, 447, 447, 456, 463, 468, 469, 470, 476, 480, 481, 499, 504, 504, 505, 524, 540, 546, 555, 564, 603, 605, 605, 605, 656, 658, 661, 663, 671, 676, 679, 681, 736, 737, 743, 755, 760, 764, 769, 769, 771, 773, 777, 779, 781, 786, 788, 802, 825, 827, 828, 828, 838, 839, 841, 848, 851, 853, 877, 881, 912, 926, 934, 935, 935, 946, 949, 953, 955, 978, 984, 985, 993, 997, 1015, 1042, 1043, 1054, 1146, 1152], "frequencies_at_zone_boundary_cm-1": {"q = (1/2, 0, 0)": [40, 40, 46, 46, 84, 84, 85, 85, 90, 90, 98, 98, 102, 102, 117, 117, 119, 119, 121, 121, 136, 136, 152, 152, 166, 166, 173, 173, 181, 181, 187, 187, 195, 195, 195, 195, 204, 204, 205, 205, 220, 220, 245, 245, 250, 250, 254, 254, 266, 266, 279, 279, 304, 304, 307, 307, 319, 319, 323, 323, 326, 326, 330, 330, 357, 357, 372, 372, 402, 402, 419, 419, 423, 423, 432, 432, 438, 438, 456, 456, 461, 461, 475, 475, 480, 480, 497, 497, 502, 502, 531, 531, 550, 550, 559, 559, 604, 604, 605, 605, 659, 659, 659, 659, 673, 673, 682, 682, 737, 737, 748, 748, 767, 767, 769, 769, 773, 773, 779, 779, 793, 793, 796, 796, 826, 826, 828, 828, 838, 838, 851, 851, 860, 860, 880, 880, 920, 920, 941, 941, 942, 942, 946, 946, 974, 974, 984, 984, 1004, 1004, 1042, 1042, 1052, 1052, 1149, 1149], "q = (0, 0, 1/2)": [56, 56, 58, 58, 64, 64, 84, 84, 92, 92, 93, 93, 101, 101, 110, 110, 124, 124, 133, 133, 138, 138, 157, 157, 170, 170, 175, 175, 177, 177, 184, 184, 192, 192, 195, 195, 207, 207, 219, 219, 234, 234, 243, 243, 247, 247, 260, 260, 268, 268, 285, 285, 294, 294, 314, 314, 320, 320, 322, 322, 329, 329, 333, 333, 349, 349, 354, 354, 407, 407, 416, 416, 419, 419, 423, 423, 445, 445, 452, 452, 465, 465, 477, 477, 481, 481, 498, 498, 501, 501, 509, 509, 543, 543, 556, 556, 603, 603, 605, 605, 657, 657, 662, 662, 676, 676, 678, 678, 738, 738, 744, 744, 763, 763, 770, 770, 772, 772, 784, 784, 784, 784, 803, 803, 827, 827, 828, 828, 844, 844, 844, 844, 845, 845, 880, 880, 917, 917, 929, 929, 940, 940, 952, 952, 971, 971, 981, 981, 996, 996, 1030, 1030, 1110, 1110, 1153, 1153], "q = (1/2, 0, 1/2)": [61, 61, 61, 61, 74, 74, 74, 74, 92, 92, 92, 92, 112, 112, 112, 112, 122, 122, 122, 122, 148, 148, 148, 148, 171, 171, 171, 171, 184, 184, 184, 184, 191, 191, 191, 191, 209, 209, 209, 209, 237, 237, 237, 237, 253, 253, 253, 253, 272, 272, 272, 272, 308, 308, 308, 308, 319, 319, 319, 319, 330, 330, 330, 330, 354, 354, 354, 354, 411, 411, 411, 411, 422, 422, 422, 422, 458, 458, 458, 458, 474, 474, 474, 474, 484, 484, 484, 484, 507, 507, 507, 507, 548, 548, 548, 548, 604, 604, 604, 604, 659, 659, 659, 659, 676, 676, 676, 676, 741, 741, 741, 741, 768, 768, 768, 768, 775, 775, 775, 775, 796, 796, 796, 796, 827, 827, 827, 827, 844, 844, 844, 844, 866, 866, 866, 866, 922, 922, 922, 922, 944, 944, 944, 944, 979, 979, 979, 979, 1012, 1012, 1012, 1012, 1130, 1130, 1130, 1130], "q = (1/2, 1/2, 0)": [73, 73, 86, 86, 91, 91, 102, 102, 110, 110, 111, 111, 122, 122, 126, 126, 127, 127, 127, 127, 144, 144, 153, 153, 159, 159, 168, 168, 181, 181, 189, 189, 197, 197, 201, 201, 217, 217, 229, 229, 240, 240, 261, 261, 268, 268, 279, 279, 288, 288, 306, 306, 308, 308, 312, 312, 323, 323, 326, 326, 329, 329, 336, 336, 344, 344, 365, 365, 404, 404, 405, 405, 415, 415, 429, 429, 436, 436, 443, 443, 443, 443, 469, 469, 474, 474, 475, 475, 488, 488, 499, 499, 603, 603, 604, 604, 611, 611, 612, 612, 641, 641, 647, 647, 659, 659, 661, 661, 717, 717, 720, 720, 726, 726, 728, 728, 766, 766, 773, 773, 786, 786, 788, 788, 805, 805, 825, 825, 840, 840, 846, 846, 886, 886, 888, 888, 908, 908, 914, 914, 971, 971, 978, 978, 988, 988, 1005, 1005, 1042, 1042, 1046, 1046, 1072, 1072, 1074, 1074], "q = (1/2, 1/2, 1/2)": [77, 77, 77, 77, 94, 94, 94, 94, 108, 108, 108, 108, 128, 128, 128, 128, 138, 138, 138, 138, 151, 151, 151, 151, 161, 161, 161, 161, 186, 186, 186, 186, 197, 197, 197, 197, 226, 226, 226, 226, 247, 247, 247, 247, 268, 268, 268, 268, 301, 301, 301, 301, 311, 311, 311, 311, 318, 318, 318, 318, 335, 335, 335, 335, 356, 356, 356, 356, 403, 403, 403, 403, 425, 425, 425, 425, 438, 438, 438, 438, 457, 457, 457, 457, 476, 476, 476, 476, 491, 491, 491, 491, 608, 608, 608, 608, 609, 609, 609, 609, 647, 647, 647, 647, 656, 656, 656, 656, 722, 722, 722, 722, 723, 723, 723, 723, 769, 769, 769, 769, 787, 787, 787, 787, 816, 816, 816, 816, 842, 842, 842, 842, 887, 887, 887, 887, 909, 909, 909, 909, 979, 979, 979, 979, 995, 995, 995, 995, 1058, 1058, 1058, 1058, 1061, 1061, 1061, 1061], "q = (0, 1/2, 0)": [78, 78, 80, 80, 94, 94, 106, 106, 106, 106, 109, 109, 120, 120, 124, 124, 127, 127, 136, 136, 144, 144, 150, 150, 159, 159, 170, 170, 181, 181, 190, 190, 191, 191, 196, 196, 219, 219, 232, 232, 246, 246, 259, 259, 264, 264, 286, 286, 287, 287, 301, 301, 313, 313, 316, 316, 318, 318, 326, 326, 329, 329, 339, 339, 349, 349, 356, 356, 402, 402, 409, 409, 418, 418, 430, 430, 437, 437, 437, 437, 448, 448, 459, 459, 473, 473, 480, 480, 492, 492, 496, 496, 601, 601, 606, 606, 611, 611, 611, 611, 645, 645, 645, 645, 657, 657, 661, 661, 717, 717, 720, 720, 726, 726, 727, 727, 765, 765, 774, 774, 785, 785, 788, 788, 804, 804, 826, 826, 843, 843, 846, 846, 885, 885, 889, 889, 906, 906, 915, 915, 969, 969, 981, 981, 986, 986, 1005, 1005, 1042, 1042, 1046, 1046, 1072, 1072, 1074, 1074], "q = (0, 1/2, 1/2)": [78, 78, 78, 78, 95, 95, 95, 95, 110, 110, 110, 110, 123, 123, 123, 123, 138, 138, 138, 138, 152, 152, 152, 152, 163, 163, 163, 163, 183, 183, 183, 183, 196, 196, 196, 196, 228, 228, 228, 228, 244, 244, 244, 244, 270, 270, 270, 270, 301, 301, 301, 301, 311, 311, 311, 311, 320, 320, 320, 320, 337, 337, 337, 337, 350, 350, 350, 350, 407, 407, 407, 407, 423, 423, 423, 423, 436, 436, 436, 436, 457, 457, 457, 457, 478, 478, 478, 478, 490, 490, 490, 490, 608, 608, 608, 608, 610, 610, 610, 610, 650, 650, 650, 650, 653, 653, 653, 653, 722, 722, 722, 722, 723, 723, 723, 723, 769, 769, 769, 769, 786, 786, 786, 786, 815, 815, 815, 815, 843, 843, 843, 843, 886, 886, 886, 886, 910, 910, 910, 910, 978, 978, 978, 978, 995, 995, 995, 995, 1058, 1058, 1058, 1058, 1060, 1060, 1060, 1060]}, "dispersion_cm-1": {"(ζ, 0, 0)": {"ζ = 0": [0, 0, 0, 69, 74, 76, 77, 84, 97, 97, 101, 101, 104, 109, 112, 114, 121, "…", 1043, 1051, 1054, 1146, 1152], "ζ = 1/4*": [20, 23, 44, 58, 66, 79, 82, 86, 94, 97, 99, 101, 103, 110, 115, "…", 1043, 1052, 1053, 1147, 1152], "ζ = 1/2": [40, 40, 46, 46, 84, 84, 85, 85, 90, 90, 98, 98, 102, 102, 117, 117, 119, 119, 121, 121, 136, 136, 152, 152, 166, 166, 173, 173, 181, 181, "…", 984, 984, 1004, 1004, 1042, 1042, 1052, 1052, 1149, 1149]}, "(0, ζ, 0)": {"ζ = 0": [0, 0, 0, 68, 74, 76, 77, 84, 97, 97, 101, 101, 104, 109, 113, 116, 121, "…", 1042, 1043, 1054, 1148, 1152], "ζ = 1/4*": [53, 54, 75, 82, 83, 84, 85, 87, 104, 104, 107, 108, 109, 116, 118, 118, "…", 1037, 1041, 1050, 1115, 1116], "ζ = 1/2": [78, 78, 80, 80, 94, 94, 106, 106, 106, 106, 109, 109, 120, 120, 124, 124, 127, 127, 136, 136, 144, 144, 150, 150, 159, 159, 170, 170, 181, 181, "…", 1005, 1005, 1042, 1042, 1046, 1046, 1072, 1072, 1074, 1074]}, "(0, 0, ζ)": {"ζ = 0": [0, 0, 0, 68, 74, 76, 77, 84, 97, 97, 101, 101, 104, 109, 112, 113, 121, "…", 1043, 1054, 1146, 1148, 1152], "ζ = 1/4*": [30, 31, 47, 64, 73, 75, 76, 79, 92, 95, 95, 98, 103, 107, 109, "…", 1046, 1070, 1136, 1150, 1154], "ζ = 1/2": [56, 56, 58, 58, 64, 64, 84, 84, 92, 92, 93, 93, 101, 101, 110, 110, 124, 124, 133, 133, 138, 138, 157, 157, 170, 170, 175, 175, 177, 177, "…", 981, 981, 996, 996, 1030, 1030, 1110, 1110, 1153, 1153]}}, "density_of_states": {"bin_width_cm-1": 100, "percent_of_modes": [6, 16, 11, 11, 14, 3, 8, 10, 8, 7, 5, 1]}, "mean_frequency_cm-1": 495, "mean_frequency_by_element_cm-1": {"Tb": 136, "Ge": 312, "B": 834, "O": 523}, "debye_temperature_of_the_mean_frequency_K": 950, "widest_gap_cm-1": 34, "branch_groups": [{"branches": 100, "range_cm-1": [0, 631], "kinetic_energy_percent": {"O": 61, "Tb": 24, "Ge": 10}}, {"branches": 8, "range_cm-1": [641, 683], "kinetic_energy_percent": {"O": 89}}, {"branches": 48, "range_cm-1": [717, 1154], "kinetic_energy_percent": {"O": 58, "B": 39}}], "zero_point_energy_meV_per_atom": 92.1, "vibrational_free_energy_meV_per_atom": {"50 K": 92, "100 K": 91, "200 K": 84, "298 K": 71, "600 K": 1, "1000 K": -143}, "vibrational_entropy_J_per_K_mol_atoms": {"50 K": 1.0, "100 K": 3.7, "200 K": 9.8, "298 K": 15.3, "600 K": 28.6, "1000 K": 40.2}, "isochoric_heat_capacity_J_per_K_mol_atoms": {"50 K": 2.3, "100 K": 6.0, "200 K": 11.8, "298 K": 15.9, "600 K": 21.6, "1000 K": 23.6}, "isochoric_specific_heat_at_298_K_J_per_g_K": 0.382, "mean_on_site_force_constant_N_per_m": {"Tb": 227, "Ge": 617, "B": 485, "O": 315}, "rms_displacement_along_one_axis_at_298_K_Å": {"Tb": 0.066, "Ge": 0.062, "B": 0.064, "O": 0.075}, "rms_displacement_along_one_axis_at_0_K_Å": {"Tb": 0.031, "Ge": 0.034, "B": 0.049, "O": 0.052}, "rms_displacement_by_axis_at_298_K_Å": {"Tb": {"a": 0.06, "b": 0.063, "c": 0.074}, "Ge": {"a": 0.057, "b": 0.062, "c": 0.066}, "B": {"a": 0.063, "b": 0.061, "c": 0.067}, "O": {"a": 0.07, "b": 0.074, "c": 0.08}}}, "ground_state": {"method": "r²SCAN", "program": "our DFT code", "energy_above_hull_meV_per_atom": 0, "magnetic_order_without_4f_moments": "none"}, "notes_on_the_results": {"notes": ["The optical frequencies at Γ are without the shift of the longitudinal modes, which takes none above the highest.", "The zone's boundary is listed only where a wave doubles the cell. The softest mode there has 64% of its kinetic energy on Tb, 21% on O and 12% on Ge, and moves the atoms mostly along c."]}, "run_times": {"this_property": ["Our DFT code, r²SCAN single point, 181 runs: from 11 s (52 atoms, 32 k-points) to 2.3 min (104 atoms, 16 k-points) on 16 vCPUs, summing to 3.2 h.", "Our DFT code, r²SCAN DFPT permittivity and Born charges with their ground state (52 atoms, 16 k-points, 64-point k-mesh for the field's response in a reduced basis): 7.7 min on 16 vCPUs (Intel Xeon).", "phonopy, phonon spectrum and thermal properties from given force constants (52 atoms): 10 s on 4 vCPUs (AMD EPYC).", "phonopy, phonon density of states from given force constants (52 atoms): 3 s on 4 vCPUs (AMD EPYC).", "phonopy, phonon dispersion from given force constants (52 atoms): 3 s on 4 vCPUs (AMD EPYC).", "Together these used 53 vCPU-hours."]}}